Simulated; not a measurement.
{"formula": "SrAu2BiSb", "space_group": "P2_1/m", "property": "Bader charges", "method": {"name": "r²SCAN+rVV10, with Bader's analysis of the density", "program": "our DFT code", "known_error": "In our tests on over 100 crystals, our DFT code's and VASP's mean charges of an element differed by 0.01 e in the median, and by about 0.3 e at most, in perchlorates, where our DFT code's match a calculation with all the electrons."}, "notes": ["Sites are numbered by element in the order of the structure's list, and are given only where an element's atoms differ by 0.05 e or more.", "A Bader charge is not an oxidation state: in a salt it's usually smaller, and in an alloy it also counts how the atoms share the space.", "Our own script averages the atoms' charges, and gives any maximum of the density on a bond between two like atoms of a non-metal or metalloid to those atoms.", "Electrons between the atoms, as in an electride, count as an atom's unless the density has a maximum there.", "The values leave out spin–orbit coupling."], "structure": {"cell": {"a": 4.848, "b": 4.654, "c": 11.672, "beta": 90.45}, "sites": [["Sr", "2e", 0.2203, 0.25, 0.2329], ["Au", "2e", 0.2233, 0.25, 0.6555], ["Au", "2e", 0.826, 0.25, 0.0099], ["Bi", "2e", 0.7427, 0.25, 0.5009], ["Sb", "2e", 0.326, 0.25, 0.8778]], "relaxed_in": "r²SCAN+rVV10", "starting_structure": "a calculated one, made by putting other elements into a structure from the Materials Project or the Crystallography Open Database and relaxing it with the learned potential PET-OMat"}, "values": {"mean_charges_e": {"Sr": 1.47, "Au": -0.77, "Bi": 0.04, "Sb": 0.03}, "charges_of_unlike_sites_e": {"Au1": -0.91, "Au2": -0.63}, "mean_basin_volumes_Å3": {"Sr": 20.6, "Au": 27.1, "Bi": 30.0, "Sb": 26.9}}, "ground_state": {"method": "r²SCAN+rVV10", "program": "our DFT code", "energy_above_hull_meV_per_atom": 43, "magnetic_order": "none"}, "run_times": {"this_property": ["Our DFT code, r²SCAN+rVV10 single point with Bader charges (10 atoms, 336 k-points): 21 s on 16 vCPUs (AMD EPYC)."]}}